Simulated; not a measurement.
{"formula": "CaIrTeO6", "space_group": "P-31c", "property": "band gap and magnetic moments under pressure", "method": {"name": "r²SCAN, from cells of slightly less and more volume with the shape and atoms relaxed, at 0 K", "program": "The DFT code (and the DFT code for the ground state's spin–orbit coupling)", "known_error": "In our tests of r²SCAN on nine mostly stiff crystals without moments, the gap's dE/d ln V was on average 1.0 eV from the measured one and its dE/dP 7 meV per GPa, though a soft crystal's error per GPa can be many times that, and those tests say nothing of a magnet's slopes."}, "notes": ["The slopes leave out spin–orbit coupling, which can change them.", "The remaining notes are on the crystal's structure and ground state.", "The magnetic orders were compared without spin–orbit coupling, which is strong on Ir, and can change which is lowest.", "r²SCAN can choose the wrong magnetic order, or give one to a crystal that really has none."], "caution": "Some of these results are doubtful; see the notes after them.", "structure": {"cell": {"a": 5.228, "c": 9.957}, "sites": [["Ca", "2b", 0, 0, 0], ["Ir", "2c", "1/3", "2/3", 0.25], ["Te", "2d", "2/3", "1/3", 0.25], ["O", "12i", 0.0069, 0.3674, 0.6434]], "relaxed_in": "r²SCAN", "starting_structure": "a calculated one from the Alexandria database"}, "values": {"gap_slope_with_pressure_meV_per_GPa": -5.5, "gap_slope_with_log_volume_eV": 0.54, "least_direct_gap_slope_with_log_volume_eV": 0.62, "log_moment_slope_with_log_volume": 0.13, "hydrostatic_bulk_modulus_GPa": 99.1}, "ground_state": {"method": "r²SCAN", "program": "The DFT code, and the DFT code for spin–orbit coupling, in r²SCAN's locally collinear form", "energy_above_hull_meV_per_atom": 33, "band_gap_eV": 0.37, "band_gap_with_spin_orbit_eV": 0.38, "magnetic_order": "antiferromagnetic", "kind_of_order_is_decided_in_this_method": false}, "notes_on_the_results": {"notes": ["With 1% less and more volume (steps of 0.01 in ln V), and the shape and atoms relaxed, in the same magnetic order, the pressure changes by +1.02 and −0.96 GPa, which is a bulk modulus of 99.1 GPa. Each 1% of volume changes a by 0.13% and c by 0.73%.", "The r²SCAN gap changes by −5 meV when squeezed and by +6 meV when stretched, so dE/d ln V is 0.54 eV and dE/dP is −5.5 meV per GPa.", "The least direct gap changes by −6 meV when squeezed and by +7 meV when stretched, so its dE/d ln V is 0.62 eV and its dE/dP is −6.3 meV per GPa.", "The integral of the spin density's size, which is 0.12 μB per atom, changes by −0.14% when squeezed and by +0.13% when stretched, so d ln m/d ln V is 0.13.", "A slope of under 1 eV in the volume is within the method's error, so even its sign is unsure.", "The remaining notes are on the crystal's structure and ground state.", "The magnetic order is undecided, since the lowest states are too close to rank with confidence.", "The gap depends on the order: in r²SCAN and on the same k-points, another state, with a net moment of 1.0 μB per formula unit, has a gap that is 0.12 eV narrower.", "A distortion to a lower symmetry strains the crystal by up to 1.3% and shifts atoms by up to 0.05 Å, which is averaged out in the structure that is given.", "Without a U, the gap in r²SCAN of a compound with moments on an open d shell can be several times too narrow.", "Spin–orbit coupling takes the ground state's largest spin moment from 0.46 to 0.30 μB.", "The two runs' gaps are 0.38 eV with the coupling and 0.39 eV without it. The gap with the coupling is given as it stands, so its difference from the ground state's own gap includes the change of PAW data. The spins' common axis was held where it started, and another may be lower in energy.", "With spin–orbit coupling, Ir's spin density can point many ways within each atom, and r²SCAN has no unique form for that. The run with it takes the locally collinear form, which follows the spin's direction at each point. The gap and Ir's spin can depend strongly on that choice, and on the code. The projected form, which is the DFT code's default and takes only the spin along one axis, tends to give narrower gaps, and the multicollinear form wider ones. None is known to be the most accurate."]}, "run_times": {"this_property": ["r²SCAN relaxation in a fixed cell, 7 runs (18 atoms, 180 k-points, spin-polarised): from 38 s (1 step) to 96 s (7 steps) on 16 vCPUs (AMD EPYC), summing to 8.3 min.", "r²SCAN single point with band energies, 3 runs (18 atoms, 180 k-points, bands at 57 k-points, spin-polarised): 36 to 41 s each on 16 vCPUs (AMD EPYC), summing to 1.9 min.", "Together these used 2.7 vCPU-hours."]}}